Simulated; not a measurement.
{"formula": "PH4Br", "space_group": "P4/nmm", "property": "effective masses", "method": {"name": "r²SCAN+rVV10 without spin–orbit coupling or phonons, as the bare bands' conductivity masses, averaged over each edge's carriers at 300 K", "program": "The DFT code and BoltzTraP2 26.3.1", "known_error": "We have no test on crystals of molecules, whose masses depend strongly on the functional, and whose real carriers often hop as small polarons."}, "notes": ["A carrier's mass is the harmonic mean over directions.", "The distance to the next band is the least at one k-point, among the states within 0.1 eV of the edge.", "Spin–orbit coupling splits a degenerate valence top, and can make the holes' density-of-states mass lighter.", "The remaining notes are on the crystal's structure and ground state.", "In a crystal of molecules, the gap in r²SCAN+rVV10 was typically 35 to 45% narrower than by G₀W₀ in our tests."], "values": {"electron_mass_mₑ": 0.48, "electron_masses_by_direction_mₑ": {"in the ab plane": 0.44, "along c": 0.59}, "electron_density_of_states_mass_mₑ": 0.75, "effective_density_of_conduction_states_at_300_K_per_cm3": 1.6e+19, "conduction_bottom_at": "A", "distance_to_the_next_conduction_band_eV": 0.0, "hole_mass_mₑ": 2.4, "hole_masses_by_direction_mₑ": {"in the ab plane": 2.3, "along c": 2.5}, "hole_density_of_states_mass_mₑ": 4.3, "effective_density_of_valence_states_at_300_K_per_cm3": 2.2e+20, "valence_top_at": "Γ", "distance_to_the_next_valence_band_eV": 0.0}, "structure": {"origin_choice": 2, "cell": {"a": 5.921, "c": 4.353}, "sites": [["P", "2a", 0.75, 0.25, 0], ["H", "8i", 0.25, 0.5579, 0.1895], ["Br", "2c", 0.25, 0.25, 0.6145]], "relaxed_in": "r²SCAN+rVV10", "starting_structure": "a calculated one from the Materials Project"}, "ground_state": {"method": "r²SCAN+rVV10", "program": "dft", "energy_above_hull_meV_per_atom": 0, "magnetic_order": "none"}, "notes_on_the_results": {"notes": ["Two bands meet at the conduction bottom, to within 5 meV.", "Two bands meet at the valence top, to within 5 meV."]}, "run_times": {"this_property": ["r²SCAN+rVV10 single point with band energies (12 atoms, 54 k-points, bands at 48 k-points): 6 s on 4 vCPUs (AMD EPYC).", "r²SCAN+rVV10 single point with band energies, 5 runs (12 atoms, 54 k-points): from 4 s (bands at 249 k-points) to 8 s (bands at 320 k-points) on 16 vCPUs (AMD EPYC), summing to 28 s.", "BoltzTraP2, band interpolation and Boltzmann transport (12 atoms, 8 bands, 651 irreducible k-points): 27 s on 4 vCPUs (AMD EPYC).", "Together these used 9.7 vCPU-minutes."]}}